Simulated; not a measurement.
{"formula": "Sr4Au2Bi5", "space_group": "P2/m", "property": "electric field gradients and quadrupole couplings", "method": {"name": "r²SCAN+rVV10", "program": "dft", "known_error": "These runs use's own PAW data, which differ from the ground state's."}, "notes": ["Spin–orbit coupling is left out, which can move the gradients at and beside Au and Bi. In our tests it moved some heavy elements' by next to nothing, and Bi's in Bi₂Se₃ by over half."], "caution": "Some of these results are doubtful; see the notes after them.", "structure": {"cell": {"a": 8.436, "b": 3.894, "c": 10.41, "beta": 89.62}, "sites": [["Sr", "2m", 0.2436, 0, 0.5763], ["Sr", "2m", 0.3228, 0, 0.122], ["Au", "2n", 0.4282, 0.5, 0.38], ["Bi", "1b", 0, 0.5, 0], ["Bi", "2n", 0.0873, 0.5, 0.3157], ["Bi", "2n", 0.3361, 0.5, 0.8377]], "relaxed_in": "r²SCAN+rVV10", "starting_structure": "a calculated one from the Alexandria database"}, "values": {"sites": {"Sr1": {"Vzz_1e21_V_per_m2": -0.94, "asymmetry": 0.87, "isotope": "87Sr", "quadrupole_coupling_size_MHz": 6.92, "highest_NQR_line_MHz": 1.08}, "Sr2": {"Vzz_1e21_V_per_m2": 0.94, "asymmetry": 0.57, "isotope": "87Sr", "quadrupole_coupling_size_MHz": 6.96, "highest_NQR_line_MHz": 1.13}, "Au": {"Vzz_1e21_V_per_m2": 39.3, "asymmetry": 0.54, "isotope": "197Au", "quadrupole_coupling_size_MHz": 519, "highest_NQR_line_MHz": 272}, "Bi1": {"Vzz_1e21_V_per_m2": 67.5, "asymmetry": 0.38, "Vzz_axis": "at 39° to its shortest bond (to Bi)", "isotope": "209Bi", "quadrupole_coupling_size_MHz": 688, "highest_NQR_line_MHz": 113}, "Bi2": {"Vzz_1e21_V_per_m2": -38.5, "asymmetry": 0.33, "Vzz_axis": "at 60° to its shortest bond (to Au)", "isotope": "209Bi", "quadrupole_coupling_size_MHz": 393, "highest_NQR_line_MHz": 65.0}, "Bi3": {"Vzz_1e21_V_per_m2": -58.1, "asymmetry": 0.1, "Vzz_axis": "at 77° to its shortest bond (to Au)", "isotope": "209Bi", "quadrupole_coupling_size_MHz": 593, "highest_NQR_line_MHz": 98.8}}}, "ground_state": {"method": "r²SCAN+rVV10", "program": "dft", "energy_above_hull_meV_per_atom": 128, "magnetic_order": "none"}, "notes_on_the_results": {"notes": ["The gradients are for atoms at rest. Vzz is the tensor's principal value of largest size. A coupling is the size of eQVzz/h, for the isotope's tabulated quadrupole moment Q (Stone, IAEA, INDC(NDS)-0833, 2021, and for Bi arXiv:2503.19488). A site's number counts its element's sites in the structure's order.", "By Löwdin's projections in the DFT code, Bi1's p orbital along the axis of Vzz holds 0.81 electrons, and the two across it 1.14 each on average; Bi2's p orbital along the axis of Vzz holds 1.27 electrons, and the two across it 1.12 each on average; Bi3's p orbital along the axis of Vzz holds 1.34 electrons, and the two across it 1.12 each on average. These counts move charge from anions to cations, so they compare only between sites with like neighbours, and to about 0.03 electron. In our tests such counts followed large changes of a gradient, but not always those of about 10%.", "The gradient at Au is less sure than the known error says. Those of linear gold(I) were 11 to 38% too small, and those of square-planar gold(III) up to 1.9 mm/s off, most of all where the measured one is near zero.", "At Sr1, Sr2 and Au, a coarser mesh of k-points may change the gradient by up to a quarter, or by 0.04 × 10²¹ V/m² where it is small.", "Where the asymmetry is near 1, Vzz's sign and axis say little."]}, "run_times": {"this_property": ["r²SCAN+rVV10 single point with electric field gradients (11 atoms, 528 k-points): 70 s on 4 vCPUs (Intel Xeon).", "r²SCAN+rVV10 single point with electric field gradients on a coarser k-mesh as a check (11 atoms, 264 k-points): 1.7 min on 4 vCPUs (Intel Xeon).", "r²SCAN+rVV10 single point (11 atoms, 264 k-points): 30 s on 16 vCPUs (Intel Xeon).", "Together these used 19 vCPU-minutes."]}}